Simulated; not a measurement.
{"formula": "C10H10Cl4OTi2", "space_group": "P2_1/c", "property": "orbital make-up of the electronic states", "method": {"name": "r²SCAN+rVV10, with Löwdin's projections of the states", "program": "our DFT code", "known_error": "In our tests on 61 crystals, our DFT code and VASP agreed within 0.05 eV on a centre and 1 point on a share nine times in ten, but another choice of orbitals often changes a share by 10 to 60% of itself, and typically moves a centre by 0.1 eV, or by 0.3 for an early metal's d and 0.7 for a metal's p."}, "notes": ["Our DFT code projects the states on free atoms' orbitals, made orthogonal by Löwdin's method, and our own script averages over energy, so counts and shares are approximate.", "A shell's centre is the mean energy of the middle 80% of its filled states, over all its element's atoms, and its marks are the means around their 10% and 90% points. Its count includes its share of the bonds, so a formally empty shell has one too.", "What a shell has below the lowest energy that is counted, as in the 2s bands of N, O and F, is left out, so its count can be short.", "Energies are from the valence-band top, and states are counted down to −12 eV. A shell may have gaps between its marks, so its centre is a mean and needn't be a level. Weight in a distant band can pull a mark far out, and the centre too.", "The shares of the highest filled and the lowest empty state are means over any states that are degenerate with them. Those within 0.3 eV can differ, since a flatter band nearby can outweigh that state.", "The rest of the states lies in shells that aren't named, such as most elements' outer s, or in no orbital, as between the atoms. Most metals' empty p shells aren't projected on, so their neighbours' counts and shares take in part of that weight.", "The remaining notes are on the crystal's structure and ground state.", "In a crystal of molecules, the gap in r²SCAN+rVV10 was typically 35 to 45% narrower than by G₀W₀ in our tests."], "values": {"filled_shells": {"Ti 3d": {"electrons_per_atom": 2.2, "centre_eV": -2.59, "lower_mark_eV": -4.3, "upper_mark_eV": -0.5}, "H 1s": {"electrons_per_atom": 0.7, "centre_eV": -5.72, "lower_mark_eV": -8.2, "upper_mark_eV": -3.7}, "C 2p": {"electrons_per_atom": 2.9, "centre_eV": -4.15, "lower_mark_eV": -8.1, "upper_mark_eV": -0.5}, "O 2p": {"electrons_per_atom": 4.8, "centre_eV": -3.46, "lower_mark_eV": -4.7, "upper_mark_eV": -1.5}, "Cl 3p": {"electrons_per_atom": 5.4, "centre_eV": -2.21, "lower_mark_eV": -3.2, "upper_mark_eV": -1.1}}, "shares_within_0.3_eV_of_the_valence_band_top_percent": {"C 2p": 68, "Cl 3p": 12, "O 2p": 12, "Ti 3d": 7, "the rest": 1}, "shares_within_0.3_eV_of_the_conduction_band_bottom_percent": {"Ti 3d": 80, "Cl 3p": 10, "C 2p": 6, "the rest": 3}, "shares_of_the_highest_filled_state_percent": {"C 2p": 68, "O 2p": 13, "Cl 3p": 11, "Ti 3d": 6, "the rest": 1}, "shares_of_the_lowest_empty_state_percent": {"Ti 3d": 82, "Cl 3p": 9, "C 2p": 6, "the rest": 2}}, "structure": {"cell": {"a": 7.486, "b": 9.862, "c": 11.915, "beta": 126.6}, "sites": [["Ti", "4e", 0.1708, 0.138, 0.112], ["H", "4e", 0.0226, 0.174, 0.3738], ["H", "4e", 0.2264, 0.1245, 0.7968], ["H", "4e", 0.1732, 0.7491, 0.8548], ["H", "4e", 0.2991, 0.721, 0.6154], ["H", "4e", 0.3434, 0.0776, 0.6264], ["C", "4e", 0.0196, 0.1752, 0.4633], ["C", "4e", 0.0811, 0.7146, 0.8927], ["C", "4e", 0.1286, 0.148, 0.6866], ["C", "4e", 0.1495, 0.7292, 0.0309], ["C", "4e", 0.1907, 0.1238, 0.5978], ["O", "2a", 0, 0, 0], ["Cl", "4e", 0.3075, 0.0598, 0.3266], ["Cl", "4e", 0.4644, 0.3766, 0.6045]], "relaxed_in": "r²SCAN+rVV10", "starting_structure": "a measured one from the Crystallography Open Database"}, "ground_state": {"method": "r²SCAN+rVV10", "program": "our DFT code", "energy_above_hull_meV_per_atom": 128, "magnetic_order": "none"}, "notes_on_the_results": {"notes": ["The remaining notes are on the crystal's structure and ground state.", "Its volume ends 5% smaller than in the measured structure from which it began. The calculation leaves out thermal and zero-point expansion."]}, "run_times": {"this_property": ["Our DFT code, r²SCAN+rVV10 single point with density of states (54 atoms, 36 k-points, 288-point k-mesh for the density of states): 3.5 min on 16 vCPUs (Intel Xeon)."]}}